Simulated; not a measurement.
{"material": "amorphous Zr₇₈P₂₂", "nominal_atomic_percent": {"P": 22.0, "Zr": 78.0}, "how_its_cells_were_made": "The learned potential PET-MAD-S 1.6 cooled 6 melts of about 100 atoms (starting temperature 2300 to 2600 K) at 26 to 28 K/ps, with its pressure corrected to DFT's, to 45% of their starting temperature, and then to 300 K in a few ps. VASP, in r²SCAN at one k-point, without spin, then relaxed each glass's atoms and volume at 0 K. So fast a quench leaves more disorder than a real glass has, and the composition may really crystallise or unmix.", "cell": "Number 5 of 6. One cell's values scatter about the glass's.", "atoms_in_the_cell": {"P": 22, "Zr": 78}, "structure": {"method": "A learned potential's quench, relaxed in r²SCAN by VASP.", "cubic_cell_side_angstrom": 12.72, "positions_angstrom": {"P": [[0.1, 9.23, 5.47], [9.52, 4.27, 6.15], [1.43, 0.84, 3.84], [11.12, 3.74, 11.25], [1.52, 6.25, 7.86], [6.26, 2.44, 6.18], [5.16, 1.38, 1.34], [12.29, 12.69, 10.05], [7.94, 10.68, 12.55], [7.26, 10.24, 5.78], [8.96, 1.99, 3.15], [6.32, 6.3, 5.44], [12.61, 3.36, 1.83], [6.9, 11.63, 9.47], [10.67, 12.26, 5.71], [3.61, 11.58, 7.18], [9.68, 7.78, 0.02], [3.16, 4.78, 0.2], [6.36, 5.83, 2.03], [2.62, 2.52, 9.77], [11.34, 11.29, 0.79], [9.88, 9.08, 8.4]], "Zr": [[2.41, 9.0, 6.92], [6.37, 1.44, 3.73], [1.49, 11.52, 5.39], [7.19, 3.15, 1.01], [9.27, 9.58, 2.05], [5.39, 9.84, 8.25], [2.51, 9.42, 12.61], [2.77, 10.68, 9.7], [2.97, 5.22, 10.1], [1.1, 11.71, 1.79], [7.02, 8.41, 3.72], [2.11, 3.66, 7.28], [4.44, 7.97, 10.52], [10.86, 4.12, 3.79], [8.74, 11.33, 7.64], [1.78, 8.96, 3.27], [9.42, 1.75, 11.14], [3.5, 1.34, 5.74], [4.19, 7.41, 4.39], [12.35, 5.58, 9.76], [9.97, 9.41, 5.64], [5.45, 10.37, 11.48], [1.82, 0.63, 11.41], [7.39, 8.04, 7.15], [9.16, 6.58, 5.14], [9.95, 11.45, 10.9], [6.94, 8.18, 0.51], [5.7, 5.47, 12.21], [6.57, 6.3, 9.59], [9.12, 5.54, 11.44], [8.05, 9.02, 10.31], [7.56, 1.41, 8.67], [9.91, 3.53, 8.72], [4.55, 0.32, 9.55], [11.63, 10.67, 3.46], [8.51, 11.85, 4.13], [11.56, 5.71, 0.48], [2.19, 1.99, 1.54], [10.09, 3.22, 0.99], [4.29, 6.47, 7.46], [9.53, 6.38, 8.38], [11.55, 1.09, 3.21], [1.32, 3.45, 4.27], [8.98, 6.18, 2.02], [10.68, 0.69, 8.21], [12.14, 10.66, 7.98], [11.74, 7.34, 3.82], [4.41, 9.74, 2.06], [1.65, 0.38, 8.2], [11.16, 8.24, 10.6], [0.99, 3.66, 12.03], [9.01, 1.76, 5.83], [4.31, 2.63, 11.87], [6.45, 11.46, 1.85], [1.68, 6.37, 5.22], [6.11, 12.57, 6.63], [1.46, 5.63, 2.21], [4.52, 3.89, 2.34], [12.03, 7.7, 7.43], [9.14, 0.11, 1.18], [3.83, 12.23, 0.01], [4.81, 3.2, 8.33], [12.66, 1.63, 6.15], [4.04, 7.06, 1.32], [4.73, 10.43, 5.01], [1.44, 8.16, 9.71], [12.03, 4.83, 6.62], [0.21, 10.65, 11.45], [1.34, 6.78, 12.18], [3.78, 12.61, 3.13], [12.67, 2.55, 9.45], [4.44, 4.3, 5.31], [7.51, 4.21, 4.04], [7.21, 4.67, 7.25], [12.14, 8.7, 1.07], [7.04, 3.46, 10.51], [6.77, 0.41, 11.84], [11.99, 1.06, 12.63]]}}, "density": {"method": "The volume that VASP's r²SCAN gave after the learned potential's quench.", "known_error": "Against 31 measured amorphous metals it was 3% high on average, and its root-mean-square error in a change was 9%.", "g_per_cm3": 6.29}, "resistivity": {"method": "Calculated by the Kubo–Greenwood formula, in r²SCAN without spin, by our plane-wave PAW DFT code, at 500 eV on a shifted 3×3×3 mesh. The formula's delta function is broadened to a half-width of 0.1 eV at 1/e of its height. The conductivity is averaged over the axes. The structure is VASP's relaxed one, with no thermal motion, so the temperature enters only by the Fermi function. Spin–orbit coupling, localisation beyond the cell, and a real sample's impurities, voids and surfaces are left out.", "known_error": "It narrowly missed our bar on 93 measured amorphous metals with under 40% of Mn, Fe and Co. It was about 10% low on average, and the root-mean-square error of the logarithm was 26% (32% among films), against 53% for one constant. By a split made afterwards, the 71 that are based on transition metals give 21% against 28%, with 83% of clearly different pairs in the right order, where our bar is 85%. All ten that measure over 300 µΩ cm came out at 0.4 to 0.7 of that. Only one of the 93 held nitrogen, and none was a boride or phosphide of an early transition metal.", "cautions": ["Some of these results are doubtful; see the notes after them."], "at_300_k_microohm_cm": 185.0, "at_other_broadenings_microohm_cm": {"0.05 eV": 193.0, "0.2 eV": 181.0, "0.4 eV": 172.0}, "notes_on_the_results": {"cautions": ["In this cell, the program found no broadening at which the conductivity is level at 300 K.", "Among the checked alloys that were calculated at 100 to 200 µΩ cm, one constant did as well as this method (22%), so a small difference from another such alloy may not be real."]}}, "density_of_states": {"method": "Our sums over the same levels, in r²SCAN without spin, by our plane-wave PAW DFT code, each broadened by exp(−x²/s²) with s = 0.15 eV, and counting both spins.", "known_error": "It wasn't checked against measurements. A measured Sommerfeld coefficient is larger than the bare one, by the electrons' coupling to vibrations and spins.", "at_the_fermi_level_per_ev_and_atom": 0.85}, "run_times": ["r²SCAN ground state and Kubo–Greenwood sums in our DFT code (100 atoms): 281 s on 16 vCPUs (AMD EPYC)."]}